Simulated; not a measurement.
{"formula": "Pd5ZnSe", "space_group": "P4/mmm", "property": "phonon spectrum", "method": {"name": "harmonic phonons by finite displacements in r²SCAN", "program": "The DFT code for the forces and phonopy 4.13 for the interpolation, with our own scripts for the force constants and sums", "known_error": "In our tests on crystals that r²SCAN makes metals without moments, the entropy at 298 K was typically 2% from the measured one and at worst 13% too low (13 crystals), the highest optical frequency at Γ, without any longitudinal shift, typically 4% and at worst 14% (14), and the zone's boundary wasn't tested."}, "notes": ["The force constants are from frozen waves at 7 distinct wavevectors, on a superlattice that is at least 11 Å across.", "The electrons are smeared by 0.15 eV, which weakens any anomaly that comes from the Fermi surface.", "The sums over the modes are given whether or not the crystal survives to each temperature, and leave out anharmonicity, thermal expansion and the electrons' part.", "The k-points can move a metal's low modes far: in our tests a denser mesh raised one by half in one metal, and made a large imaginary one real in another.", "An instability that the Fermi surface causes between the calculated wavevectors could be missed, as could a weak one to a uniform strain.", "The Debye temperature is that of a Debye spectrum with the same mean frequency, and can lie far from the usual one, which rests on the sound waves.", "The dispersion's lines are in the reciprocal axes of the conventional cell, and run from Γ up to the wave that doubles the primitive cell. A point with * is interpolated, which is least sure for the lowest branches, and can make a real mode imaginary."], "values": {"has_imaginary_modes": false, "highest_frequency_cm-1": 252, "optical_frequencies_at_gamma_cm-1": [81, 81, 111, 111, 115, 126, 130, 133, 133, 144, 145, 145, 194, 194, 198, 208, 219, 219], "frequencies_at_zone_boundary_cm-1": {"A": [40, 50, 69, 69, 100, 100, 110, 114, 114, 115, 121, 130, 155, 167, 182, 185, 185, 193, 193, 233, 238], "M": [41, 46, 46, 53, 110, 110, 113, 114, 116, 117, 120, 120, 167, 170, 173, 173, 181, 200, 200, 213, 252], "Z": [44, 44, 67, 67, 85, 102, 117, 122, 130, 130, 134, 134, 134, 134, 148, 204, 206, 206, 209, 209, 211], "X": [49, 73, 78, 93, 101, 104, 118, 119, 120, 123, 135, 146, 156, 159, 160, 171, 175, 193, 201, 207, 220], "R": [72, 79, 87, 97, 100, 105, 106, 110, 120, 126, 139, 145, 156, 158, 160, 173, 193, 194, 194, 210, 210]}, "dispersion_cm-1": {"(ζ, 0, 0)": {"ζ = 0": [0, 0, 0, 81, 81, 111, 111, 115, 126, 130, 133, 133, 144, 145, 145, 194, 194, 198, 208, 219, 219], "ζ = 1/8*": [24, 26, 46, 85, 86, 100, 111, 115, 118, 132, 133, 139, 143, 146, 159, 182, 191, 206, 206, 216, 218], "ζ = 1/4*": [46, 49, 73, 91, 92, 99, 110, 113, 114, 133, 135, 140, 146, 147, 167, 178, 184, 200, 208, 213, 214], "ζ = 3/8*": [58, 64, 68, 96, 104, 106, 112, 113, 119, 132, 134, 145, 147, 153, 159, 176, 186, 195, 199, 209, 218], "ζ = 1/2": [49, 73, 78, 93, 101, 104, 118, 119, 120, 123, 135, 146, 156, 159, 160, 171, 175, 193, 201, 207, 220]}, "(ζ, ζ, 0)": {"ζ = 0": [0, 0, 0, 81, 81, 111, 111, 115, 126, 130, 133, 133, 144, 145, 145, 194, 194, 198, 208, 219, 219], "ζ = 1/8*": [28, 36, 67, 80, 96, 97, 105, 116, 118, 128, 131, 142, 145, 159, 159, 179, 183, 203, 211, 212, 219], "ζ = 1/4*": [49, 72, 73, 76, 79, 116, 118, 119, 121, 126, 129, 137, 155, 156, 167, 178, 180, 192, 193, 218, 229], "ζ = 3/8*": [49, 55, 59, 65, 101, 107, 116, 118, 118, 124, 126, 126, 160, 165, 174, 177, 179, 194, 194, 215, 245], "ζ = 1/2": [41, 46, 46, 53, 110, 110, 113, 114, 116, 117, 120, 120, 167, 170, 173, 173, 181, 200, 200, 213, 252]}, "(0, 0, ζ)": {"ζ = 0": [0, 0, 0, 81, 81, 111, 111, 115, 126, 130, 133, 133, 144, 145, 145, 194, 194, 198, 208, 219, 219], "ζ = 1/8*": [15, 15, 26, 79, 79, 114, 114, 115, 126, 128, 133, 133, 144, 144, 144, 195, 195, 199, 208, 218, 218], "ζ = 1/4*": [29, 29, 51, 75, 75, 115, 120, 120, 121, 124, 132, 132, 142, 142, 146, 198, 198, 202, 209, 216, 216], "ζ = 3/8*": [39, 39, 69, 69, 73, 111, 116, 123, 126, 126, 132, 132, 138, 138, 148, 203, 203, 203, 211, 213, 213], "ζ = 1/2": [44, 44, 67, 67, 85, 102, 117, 122, 130, 130, 134, 134, 134, 134, 148, 204, 206, 206, 209, 209, 211]}}, "density_of_states": {"bin_width_cm-1": 20, "percent_of_modes": [0, 1, 6, 9, 8, 14, 16, 11, 12, 12, 7, 4, 1]}, "mean_frequency_cm-1": 137, "mean_frequency_by_element_cm-1": {"Pd": 134, "Zn": 131, "Se": 161}, "debye_temperature_of_the_mean_frequency_K": 263, "widest_gap_cm-1": 0, "zero_point_energy_meV_per_atom": 25.5, "vibrational_free_energy_meV_per_atom": {"50 K": 25, "100 K": 20, "200 K": -3, "298 K": -37, "600 K": -184, "1000 K": -440}, "vibrational_entropy_J_per_K_mol_atoms": {"50 K": 4.5, "100 K": 14.0, "200 K": 28.4, "298 K": 37.8, "600 K": 54.9, "1000 K": 67.5}, "isochoric_heat_capacity_J_per_K_mol_atoms": {"50 K": 9.1, "100 K": 18.0, "200 K": 22.8, "298 K": 23.9, "600 K": 24.7, "1000 K": 24.9}, "isochoric_specific_heat_at_298_K_J_per_g_K": 0.248, "mean_on_site_force_constant_N_per_m": {"Pd": 129, "Zn": 70, "Se": 132}, "rms_displacement_along_one_axis_at_298_K_Å": {"Pd": 0.087, "Zn": 0.096, "Se": 0.08}, "rms_displacement_along_one_axis_at_0_K_Å": {"Pd": 0.038, "Zn": 0.046, "Se": 0.039}, "rms_displacement_by_axis_at_298_K_Å": {"Pd": {"c": 0.09, "perpendicular to c": 0.085}, "Zn": {"c": 0.094, "perpendicular to c": 0.097}, "Se": {"c": 0.076, "perpendicular to c": 0.082}}}, "structure": {"cell": {"a": 3.955, "c": 6.997}, "sites": [["Pd", "1a", 0, 0, 0], ["Pd", "4i", 0, 0.5, 0.2708], ["Zn", "1c", 0.5, 0.5, 0], ["Se", "1b", 0, 0, 0.5]], "relaxed_in": "r²SCAN", "starting_structure": "a calculated one from the Materials Project"}, "ground_state": {"method": "r²SCAN", "program": "dft", "energy_above_hull_meV_per_atom": 0, "magnetic_order": "none"}, "notes_on_the_results": {"notes": ["The zone's boundary is listed only where a wave doubles the cell. The softest mode there has 100% of its kinetic energy on Pd, and moves the atoms mostly perpendicular to c. Pd moves furthest.", "The spectrum has no gap wider than 6 cm⁻¹."]}, "run_times": {"this_property": ["r²SCAN single point (7 atoms, 1,024 k-points): 11 s on 4 vCPUs (AMD EPYC).", "r²SCAN single point, 30 runs: from 25 s (7 atoms, 1,024 k-points) to 2.2 min (28 atoms, 256 k-points) on 16 vCPUs, summing to 32 min.", "phonopy, phonon spectrum and thermal properties from given force constants (7 atoms): 2 s on 4 vCPUs (AMD EPYC).", "phonopy, phonon density of states from given force constants (7 atoms): 1 s on 4 vCPUs (AMD EPYC).", "phonopy, phonon dispersion from given force constants (7 atoms): 2 s on 4 vCPUs (AMD EPYC).", "Together these used 8.4 vCPU-hours."]}}